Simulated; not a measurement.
{"formula": "LaNiPd2Ga4", "space_group": "R-3m", "property": "orbital make-up of the electronic states", "method": {"name": "r²SCAN, with Löwdin's projections of the states", "program": "our DFT code", "known_error": "In our tests on 61 crystals, our DFT code and VASP agreed within 0.05 eV on a centre and 1 point on a share nine times in ten, but another choice of orbitals often changes a share by 10 to 60% of itself, and typically moves a centre by 0.1 eV, or by 0.3 for an early metal's d and 0.7 for a metal's p."}, "notes": ["Our DFT code projects the states on free atoms' orbitals, made orthogonal by Löwdin's method, and our own script averages over energy, so counts and shares are approximate.", "A shell's centre is the mean energy of the middle 80% of its filled states, over all its element's atoms, and its marks are the means around their 10% and 90% points. Its count includes its share of the bonds, so a formally empty shell has one too.", "Energies are from the Fermi level, and states are counted down to −12 eV, or −17 for La 5d, Ga 4s and Ga 4p. A shell may have gaps between its marks, so its centre is a mean and needn't be a level. Weight in a distant band can pull a mark far out, and the centre too.", "Densities of states are of both spins, and are converged to about 5%, except beside narrow peaks and in dips. Those at the Fermi level are averaged over about 0.1 eV, so beside a steep edge they take in its tail.", "The rest of the states lies in shells that aren't named, such as most elements' outer s, or in no orbital, as between the atoms. Most metals' empty p shells aren't projected on, so their neighbours' counts and shares take in part of that weight.", "The d shell of La is wide enough to take in part of the neighbours' states, so its weight in the filled states and at the Fermi level can be too high.", "The f shell of La is empty in the free atom, so its count is mixed in from other states, and its weight in the filled states and at the Fermi level depends much on the projection."], "structure": {"cell": {"a": 4.233, "c": 26.897}, "sites": [["La", "3a", 0, 0, 0], ["Ni", "3b", 0, 0, 0.5], ["Pd", "6c", 0, 0, 0.2332], ["Ga", "6c", 0, 0, 0.1359], ["Ga", "6c", 0, 0, 0.4066]], "relaxed_in": "r²SCAN", "starting_structure": "a calculated one from the Alexandria database"}, "values": {"filled_shells": {"La 5d": {"electrons_per_atom": 2.1, "centre_eV": -2.07, "lower_mark_eV": -6.3, "upper_mark_eV": -0.3}, "La 4f": {"electrons_per_atom": 0.1, "centre_eV": -1.43, "lower_mark_eV": -4.6, "upper_mark_eV": -0.2}, "Ni 3d": {"electrons_per_atom": 8.9, "centre_eV": -2.0, "lower_mark_eV": -3.6, "upper_mark_eV": -1.0}, "Pd 4d": {"electrons_per_atom": 9.2, "centre_eV": -3.75, "lower_mark_eV": -5.6, "upper_mark_eV": -2.0}, "Ga 4s": {"electrons_per_atom": 1.1, "centre_eV": -6.87, "lower_mark_eV": -9.7, "upper_mark_eV": -2.1}, "Ga 4p": {"electrons_per_atom": 2.1, "centre_eV": -3.57, "lower_mark_eV": -8.1, "upper_mark_eV": -0.7}}, "states_at_the_fermi_level_per_eV_per_atom": 0.47, "mean_states_per_eV_per_atom_in_ranges_from_the_fermi_level": {"−1.5 to 0 eV": 0.52, "−0.3 to 0 eV": 0.43, "0 to 0.3 eV": 0.49, "0 to 1.5 eV": 0.37}, "shares_at_the_fermi_level_percent": {"Ga 4p": 35, "La 5d": 23, "Ni 3d": 18, "Pd 4d": 12, "Ga 4s": 4, "La 4f": 2, "the rest": 5}, "states_at_the_fermi_level_per_eV_per_atom_of_its_element": {"La 5d": 0.85, "La 4f": 0.085, "Ni 3d": 0.69, "Pd 4d": 0.23, "Ga 4s": 0.038, "Ga 4p": 0.33}}, "ground_state": {"method": "r²SCAN", "program": "our DFT code", "energy_above_hull_meV_per_atom": 94, "magnetic_order": "none"}, "notes_on_the_results": {"notes": ["Within 1.5 eV of the Fermi level the density of states, per eV and atom and averaged over about 0.1 eV, is highest (0.88) at the lower end of that range. Within 1.5 eV of the Fermi level it is lowest (0.26) at +1.25 eV."]}, "run_times": {"this_property": ["Our DFT code, r²SCAN single point with density of states (8 atoms, 10×10×10 k-mesh, 18×18×18 k-mesh for the density of states): 70 s on 16 vCPUs (Intel Xeon)."]}}